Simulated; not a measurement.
{"formula": "Mg6Pd2Zn", "space_group": "P-3m1", "property": "electric field gradients and quadrupole couplings", "method": {"name": "r²SCAN", "program": "our DFT code", "known_error": "In our tests on 74 crystals, 83 quadrupole couplings of various elements lay typically 10% from the measured ones, and within 25% four times in five, though small ones can be far off."}, "notes": ["The gradients are for atoms at rest. Vzz is the tensor's principal value of largest size. A coupling is the size of eQVzz/h, for the isotope's tabulated quadrupole moment Q (Stone, IAEA, INDC(NDS)-0833, 2021). A site's number counts its element's sites in the structure's order.", "The gradient at Pd is what is left of large parts that cancel. In our repeats of gradients over 0.3 × 10²¹ V/m² that passed our other checks, our DFT code's and VASP's sizes differed by over a quarter at 3 of 36 sites of Pd and 12 of 55 of Pt."], "caution": "Some of these results are doubtful; see the notes after them.", "values": {"sites": {"Mg1": {"Vzz_1e21_V_per_m2": 1.02, "asymmetry": 0.0, "isotope": "25Mg", "quadrupole_coupling_size_MHz": 4.89, "highest_NQR_line_MHz": 1.47}, "Mg2": {"Vzz_1e21_V_per_m2": 0.01}, "Mg3": {"Vzz_1e21_V_per_m2": -1.01, "asymmetry": 0.0, "isotope": "25Mg", "quadrupole_coupling_size_MHz": 4.88, "highest_NQR_line_MHz": 1.46}, "Pd": {"Vzz_1e21_V_per_m2": -1.63, "asymmetry": 0.0, "isotope": "105Pd", "quadrupole_coupling_size_MHz": 26.0, "highest_NQR_line_MHz": 7.8}, "Zn": {"Vzz_1e21_V_per_m2": 0.83, "asymmetry": 0.0, "Vzz_axis": "along c (towards a neighbouring Mg)", "isotope": "67Zn", "quadrupole_coupling_size_MHz": 2.46, "highest_NQR_line_MHz": 0.737}}}, "structure": {"cell": {"a": 4.616, "c": 8.667}, "sites": [["Mg", "2c", 0, 0, 0.3049], ["Mg", "2d", "1/3", "2/3", 0.095], ["Mg", "2d", "1/3", "2/3", 0.4386], ["Pd", "2d", "1/3", "2/3", 0.7565], ["Zn", "1a", 0, 0, 0]], "relaxed_in": "r²SCAN", "starting_structure": "a calculated one from the Alexandria database"}, "ground_state": {"method": "r²SCAN", "program": "our DFT code", "energy_above_hull_meV_per_atom": 52, "magnetic_order": "none"}, "notes_on_the_results": {"notes": ["At Zn, a coarser mesh of k-points changes the gradient by 17%.", "At Mg1, Mg2, Mg3 and Pd, a coarser mesh of k-points may change the gradient by up to a quarter, or by 0.04 × 10²¹ V/m² where it is small.", "At Mg2 the asymmetry comes out as 0.00, and 25Mg's coupling and highest NQR line as 0.061 and 0.018 MHz. Only Vzz is given as a value, and it shows only that the gradient is near zero, since in a metal so small a one may be mostly the k-mesh's noise."]}, "run_times": {"this_property": ["Our DFT code, r²SCAN single point with electric field gradients, 2 runs (9 atoms): 10 s (1,536 k-points) and 21 s (3,087 k-points) on 16 vCPUs (AMD EPYC)."]}}